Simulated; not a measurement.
{"formula": "In2Sn5", "space_group": "Immm", "property": "orbital make-up of the electronic states", "method": {"name": "r²SCAN, with Löwdin's projections of the states", "program": "our DFT code", "known_error": "In our tests on 61 crystals, our DFT code and VASP agreed within 0.05 eV on a centre and 1 point on a share nine times in ten, but another choice of orbitals often changes a share by 10 to 60% of itself, and typically moves a centre by 0.1 eV, or by 0.3 for an early metal's d and 0.7 for a metal's p."}, "notes": ["Our DFT code projects the states on free atoms' orbitals, made orthogonal by Löwdin's method, and our own script averages over energy, so counts and shares are approximate.", "A shell's centre is the mean energy of the middle 80% of its filled states, over all its element's atoms, and its marks are the means around their 10% and 90% points. Its count includes its share of the bonds, so a formally empty shell has one too.", "Energies are from the Fermi level, and states are counted down to −17 eV. A shell may have gaps between its marks, so its centre is a mean and needn't be a level. Weight in a distant band can pull a mark far out, and the centre too.", "Densities of states are of both spins, and are converged to about 5%, except beside narrow peaks and in dips. Those at the Fermi level are averaged over about 0.1 eV, so beside a steep edge they take in its tail.", "The rest of the states lies in shells that aren't named, such as most elements' outer s, or in no orbital, as between the atoms.", "These states are calculated without spin–orbit coupling, which would split In 5p and Sn 5p.", "The remaining notes are on the crystal's structure and ground state.", "r²SCAN puts grey tin, the reference for Sn, about 0.1 eV per atom too far below white tin, the metal (against the real difference in Mehl et al., arXiv:2010.07168). So a metal's formation energy can be about 0.1 eV too high for each Sn atom, as our fit to measured intermetallics also finds, with a wide scatter. That changes its energy above the hull only where elemental Sn is a competing phase."], "structure": {"cell": {"a": 3.279, "b": 4.073, "c": 28.952}, "sites": [["In", "4i", 0, 0, 0.1378], ["Sn", "2a", 0, 0, 0], ["Sn", "4i", 0, 0, 0.4293], ["Sn", "4j", 0.5, 0, 0.2812]], "relaxed_in": "r²SCAN", "starting_structure": "a calculated one from the Alexandria database"}, "values": {"filled_shells": {"In 5s": {"electrons_per_atom": 1.3, "centre_eV": -4.8, "lower_mark_eV": -8.5, "upper_mark_eV": -1.3}, "In 5p": {"electrons_per_atom": 1.7, "centre_eV": -3.73, "lower_mark_eV": -8.9, "upper_mark_eV": -0.5}, "Sn 5s": {"electrons_per_atom": 1.6, "centre_eV": -6.61, "lower_mark_eV": -9.9, "upper_mark_eV": -1.9}, "Sn 5p": {"electrons_per_atom": 2.3, "centre_eV": -3.19, "lower_mark_eV": -8.2, "upper_mark_eV": -0.5}}, "states_at_the_fermi_level_per_eV_per_atom": 0.48, "mean_states_per_eV_per_atom_in_ranges_from_the_fermi_level": {"−1.5 to 0 eV": 0.49, "−0.3 to 0 eV": 0.48, "0 to 0.3 eV": 0.49, "0 to 1.5 eV": 0.51}, "shares_at_the_fermi_level_percent": {"Sn 5p": 60, "In 5p": 19, "Sn 5s": 12, "In 5s": 6, "the rest": 3}, "states_at_the_fermi_level_per_eV_per_atom_of_its_element": {"In 5s": 0.11, "In 5p": 0.32, "Sn 5s": 0.078, "Sn 5p": 0.41}}, "ground_state": {"method": "r²SCAN", "program": "our DFT code", "energy_above_hull_meV_per_atom": 153, "magnetic_order": "none"}, "notes_on_the_results": {"notes": ["Within 1.5 eV of the Fermi level the density of states, per eV and atom and averaged over about 0.1 eV, is highest (0.54) at the lower end of that range. Within 1.5 eV of the Fermi level it is lowest (0.42) at −0.95 eV.", "The remaining notes are on the crystal's structure and ground state.", "The crystal's relaxation began in space group C2/m with 7 atoms in the primitive cell, and ended within 0.03 Å of the higher symmetry of space group Immm."]}, "run_times": {"this_property": ["Our DFT code, r²SCAN single point with density of states (7 atoms, 1,089 k-points, 6,400-point k-mesh for the density of states): 2.1 min on 16 vCPUs (Intel Xeon)."]}}